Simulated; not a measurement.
{"formula": "MgV2O6", "space_group": "C2/m", "property": "point defect", "of": {"defect": "N on O's site", "site": ["O", "4i", 0.3085, 0, 0.4364]}, "method": {"name": "HSE06 supercell at one k-point, with the atoms held where r²SCAN left them after a search in PBEsol, and corrected for its size", "program": "VASP 6.6.1, with our DFT code for the band gap and the permittivities, and pydefect 0.10.1 for the correction", "known_error": "Only two deep acceptors' levels were checked, which were 0.06 and 0.13 eV deeper than measured."}, "notes": ["VASP then ran HSE06 on six of the defect's structures and on the perfect cell, with the atoms held. Those are the states that were stable in r²SCAN or might become so, and the hybrid hasn't tested any other charge. The valence-band top is the perfect cell's highest level, moved by r²SCAN's step from its k-point to the true top, and the gap of 4.2 eV is HSE06's by our DFT code.", "In such a compound of V, HSE06's gap may be too wide as well as too narrow, and the levels' depths err with it.", "The remaining notes are on the crystal's structure and ground state.", "A real form can lie above another if it is made at high pressure or temperature. DFT can also misrank two forms, as r²SCAN puts rutile above anatase, and hcp Co above bcc.", "In our tests on thirteen oxides of pentavalent V, the gap in r²SCAN was from 13% narrower than the measured one to 30% wider, and more often wider."], "caution": "Some of these results are doubtful; see the notes after them.", "values": {"host_band_gap_eV": 4.16, "stable_charges": null, "transition_levels": [{"charges": "+3/+2", "above_valence_band_eV": 1.89, "below_conduction_band_eV": 2.26}, {"charges": "+2/-1", "above_valence_band_eV": null, "below_conduction_band_eV": null}]}, "structure": {"cell": {"a": 9.327, "b": 3.439, "c": 6.784, "beta": 111.58}, "sites": [["Mg", "2a", 0, 0, 0], ["V", "4i", 0.1952, 0, 0.6596], ["O", "4i", 0.0416, 0, 0.7267], ["O", "4i", 0.3085, 0, 0.4364], ["O", "4i", 0.3488, 0, 0.8853]], "relaxed_in": "r²SCAN", "starting_structure": "a measured one from the Crystallography Open Database"}, "ground_state": {"method": "r²SCAN", "program": "our DFT code", "energy_above_hull_meV_per_atom": 13, "magnetic_order": "none"}, "notes_on_the_results": {"notes": ["Charges from +3 to −1 were calculated, in a supercell of 72 atoms whose images lie 9.7 Å apart. There, at one mean-value k-point, away from Γ, VASP relaxed 16 defect structures with PBEsol, and then, with r²SCAN, the best at each charge that the defect held. A relaxation stops, often at its first step in the second functional, once it is predicted to gain under 4 meV more in the first or 8 meV in the second, and that gain is counted. One that runs out of steps may have up to 50 meV left. The size correction (after Kumagai and Oba) uses a static permittivity of 8.1 to 19.4 by axis. Of three sites it is on the one that is lowest at a charge of −1, by 0.37 and 0.43 eV in PBEsol. Its other charges were started only there, and on another site its levels may differ.", "The study in r²SCAN has these doubts. The closed shell at a charge of +1 came out unstable beside a stable open one, from whose structure it wasn't started. So a lower form or spin of it may have been missed, and its energy and levels aren't settled. That charge may be the lowest in mid-gap, so the energy there isn't settled. The hybrid ran only on its structures, so a level beside a charge of +1 isn't settled here either.", "As the Fermi level rises through the gap, the defect's charge seems to go from +3 to +2, then −1. (+3/+2) lies 1.89 eV above the valence-band top and 2.26 eV below the conduction-band bottom. (+2/−1) isn't settled, and came out 2.10 eV above the valence-band top and 2.06 eV below the conduction-band bottom. It takes more than one electron at once (negative U), and there the charge +1 lies 0.16 eV higher and 0 lies 0.17 eV higher.", "Counting from the valence-band top, the study from r²SCAN's energies, in the same gap, has (+3/+2) at 1.67 eV; (+2/−1) at 1.95 eV. Not all of that study's levels are settled.", "At a charge of −1, it has 3 V at 1.81 to 2.05 Å, where O had 3 V at 1.83 to 2.14 Å. At a charge of +2, with one unpaired electron and 82% of the atoms' spin on one N and one O, it has 1 O at 1.30 Å and 2 V at 1.91 to 2.02 Å, where O had 3 V at 1.83 to 2.14 Å, and lies 0.7 Å off the site, and one O atom has moved 0.9 Å towards the defect's site. At a charge of +3, it has 2 O at 1.40 Å and 2 V at 1.94 to 1.99 Å, where O had 3 V at 1.83 to 2.14 Å, and lies 0.7 Å off the site, and one O atom has moved 1.3 Å towards the defect's site.", "No charge more positive than +3 was calculated, though it may reach one, so a level may be missing. Only the nearest neighbours are listed, so longer bonds may be left out.", "The remaining notes are on the crystal's structure and ground state.", "The crystal lies 13 meV per atom above another structure of this formula, one built by analogy with a form of NiV₂O₆, in space group C2/c."]}, "run_times": {"this_property": ["Our DFT code, r²SCAN single point (9 atoms, 108 k-points): 7 s on 4 vCPUs (AMD EPYC).", "Our DFT code, HSE06 single point with band energies (9 atoms, 108 k-points, bands at 6 k-points): 45 s on 16 vCPUs (AMD EPYC).", "Our DFT code, r²SCAN single point with band energies (9 atoms, 240 k-points, bands at 4 k-points): 8 s on 4 vCPUs (AMD EPYC).", "Our DFT code, r²SCAN DFPT Γ-point phonons, permittivity and Born charges with their ground state (9 atoms, 108 k-points, 108-point k-mesh for the density and further k-points of its own for the field's response): 13 s on 16 vCPUs (AMD EPYC).", "pydefect, finite-size charge corrections, 28 runs: 2 to 4 s each on 4 vCPUs, summing to 65 s.", "Its runs, timed or not, include those on the perfect crystal, and the semilocal search for the defect's structures."]}}